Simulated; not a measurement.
{"formula": "BaSb2F12", "space_group": "P-1", "property": "Mössbauer parameters", "of": {"nucleus": "121Sb"}, "method": {"name": "r²SCAN+rVV10", "program": "dft", "known_error": "In our tests its isomer shifts missed 16 measured ones by 0.5 mm/s on average, and its quadrupole couplings missed 83 measured ones of various elements, three of them Sb's, by 10% in the median."}, "notes": ["The parameters are for atoms at rest. The coupling is eQVzz, for a tabulated quadrupole moment Q of −543 mb (Stone, IAEA, INDC(NDS)-0833, 2021).", "The isomer shift is against InSb, from the density at the nucleus by a straight line that is fitted to measured shifts. In our tests that line put InSb itself at +0.47 mm/s, and not at zero. How well it ranks similar crystals hasn't been tested.", "Spin–orbit coupling is left out, which can move the gradients at and beside Sb. In our tests it moved some heavy elements' by next to nothing, and Bi's in Bi₂Se₃ by over half.", "Where the asymmetry is near 1, the signs and Vzz's axis say little.", "The remaining notes are on the crystal's structure and ground state.", "The gap of a halide in r²SCAN+rVV10 is typically 25 to 35% too narrow, by our tests."], "values": {"sites": {"Sb": {"isomer_shift_mm_per_s": 9.85, "quadrupole_coupling_mm_per_s": -1.28, "Vzz_1e21_V_per_m2": 2.92, "asymmetry": 0.87, "Vzz_axis": "at 72° to its shortest bond (to F)"}}}, "structure": {"cell": {"a": 4.916, "b": 4.924, "c": 8.863, "alpha": 101.95, "beta": 91.98, "gamma": 96.94}, "sites": [["Ba", "1a", 0, 0, 0], ["Sb", "2i", 0.4023, 0.3105, 0.7181], ["F", "2i", 0.1254, 0.4638, 0.8501], ["F", "2i", 0.1724, 0.9657, 0.7027], ["F", "2i", 0.2405, 0.4017, 0.547], ["F", "2i", 0.3116, 0.8524, 0.3812], ["F", "2i", 0.3781, 0.336, 0.2176], ["F", "2i", 0.4593, 0.7797, 0.092]], "relaxed_in": "r²SCAN+rVV10", "starting_structure": "a calculated one from the Materials Project"}, "ground_state": {"method": "r²SCAN+rVV10", "program": "dft", "energy_above_hull_meV_per_atom": 0, "magnetic_order": "none"}, "notes_on_the_results": {"notes": ["By Löwdin's projections, Sb's valence shell holds 0.88 s and 1.47 p electrons, of which the p orbital along the axis of Vzz holds 0.49 electrons, and the two across it 0.49 each on average. These counts move charge from anions to cations, so they compare only between sites with like neighbours, and to about 0.03 electron. So small an imbalance says little about the gradient. In a few test crystals an s electron was worth about −19 mm/s of shift, and a p electron +1.", "The remaining notes are on the crystal's structure and ground state.", "The crystal's relaxation began in space group P1 with 15 atoms in the primitive cell, and ended within 0.03 Å of the higher symmetry of space group P-1."]}, "run_times": {"this_property": ["r²SCAN+rVV10 single point with electric field gradients (15 atoms, 192 k-points): 24 s on 16 vCPUs (Intel Xeon).", "r²SCAN+rVV10 single point (15 atoms, 192 k-points): 26 s on 16 vCPUs (Intel Xeon).", "Together these used 13 vCPU-minutes."]}}